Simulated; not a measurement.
{"property": "adsorption energy", "adsorbate": "SiMe3(OMe)", "adsorbate_name": "methoxytrimethylsilane", "adsorbate_formula": "C4H12OSi", "surface": "Mo(110), with half a layer of O in threefold hollows (2×1)", "series": ["Adsorption of trimethylsilyl compounds, Me3SiX, on Mo(110), with half a layer of O in threefold hollows (2×1), changing the group X", "Adsorption of SiMe3(OMe) on metals with adsorbed O, changing the metal, with its usual cover of O", "Adsorption of SiMe3(OMe) on the metals, nitrides and oxides that meet in selective deposition, changing the surface"], "definition": "The energy of the slab with one adsorbate, less those of the relaxed clean slab and the free adsorbate, so that a negative one means binding. It has no zero-point, thermal or spin–orbit term.", "method": "Plane-wave PAW DFT, with a dipole correction and Gaussian smearing of 0.2 eV, extrapolated to none. r²SCAN+rVV10 relaxed the slabs at a cutoff of 570 eV with a Γ-centred 3×3 mesh. rev-vdW-DF2 and vdW-DF2 each relaxed the lowest structure and its references again, with no search of its own (so a looser form may be lower in it) and with the slab scaled to its own lattice, at 510 eV (570 for vdW-DF2). The free adsorbate is in a box, at Γ with 0.01 eV of smearing, relaxed from a conformer that the learned potential OrbMol chose. The DFT code's cutoffs are the middle of a smooth edge, and its single points have its search for lower electronic states. The slab's runs have no spin.", "slab": "The slab was cut from the bulk crystal, with 4 atomic layers. The lowest 2 are held at the bulk's places. Its cell has 64 Mo and 8 O, and one adsorbate on one side, which is 0.89 per nm².", "search": "The learned potential PET-MAD with D3 and another learned potential proposed poses from 240 starts and 48 further moves. DFT took a few steps in 13 trials, and went on to relax 7. The search was for the whole molecule, and didn't look for its reactions, whose products may lie much lower. Starts were put in contact, so a barrier may lie between the gas and a structure here.", "known_errors": "This sort of face wasn't checked against measurements. On others r²SCAN+rVV10 mostly bound small adsorbates too strongly, with mean errors of 23% for atoms, radicals and CO on bare metals, 31% for other molecules there and 41% on bare conducting compounds. Against the RPA on its own structures, on Cu, Ru, Mo and TiN, r²SCAN+rVV10 bound molecules more strongly by 0.42 eV on average (44%, in 38 cases), and atoms and radicals by 0.45 eV (12%, in 17). rev-vdW-DF2 did so by 21% and 13%. In 70 random cases, two searches that were at least as thorough as this one differed by over 0.05 eV in five (by up to 1.2 eV, or about 50%), and in a sixth only one of them found a minimum with the molecule whole. So a lower structure is missed in a few per cent or more. In 25 cases, 1.3 to 2 times the area moved the energy by 0.02 eV on average (1%), and 0.19 at most. On ten metallic faces two more held layers moved CO's and O's energies by 0.06 eV on average (2%), and by 0.13 at most.", "notes": ["The pattern of O is borrowed from W(110)."], "adsorption_energy_eV": {"r²SCAN+rVV10": -0.95, "rev-vdW-DF2": -0.77, "vdW-DF2": -0.62}, "agreement": "The 3 functionals agree on the sign. They span 0.33 eV, or 35% of r²SCAN+rVV10's value.", "lower_product_from_another_start": {"about": "So in r²SCAN+rVV10 the whole adsorbate is at best metastable. The barrier to this wasn't calculated and may be high, and other products may lie lower.", "binding": "It is split into C3H9Si (bonded to the surface's O) and CH3O (bonded to the surface's Mo). Within the adsorbate 1 Si–O bond opened.", "energy_from_the_same_zero_eV": {"r²SCAN+rVV10": -2.0, "rev-vdW-DF2": -1.72, "vdW-DF2": -1.45}}, "log10_of_the_desorption_rate_per_s": {"about": "Only an estimate, which takes the binding energy for the barrier. Its prefactor of 1e16 per second is assumed, and could be off by two or three powers of ten. Each 0.1 eV of error in the energy is about another, and r²SCAN+rVV10 mostly binds too strongly, so the true rate is probably higher, and may lie outside the range. A reaction may come first.", "150 °C": {"r²SCAN+rVV10": 5, "range_over_the_functionals": [5, 9]}, "300 °C": {"r²SCAN+rVV10": 8, "range_over_the_functionals": [8, 11]}}, "in_r²SCAN+rVV10": {"geometry": {"about": "A bond here is a distance within 0.4 Å of the sum of two covalent radii, or 0.3 Å with H.", "binding": "Its O is bonded to 1 Mo of the surface.", "bonds_to_the_surface": {"adsorbate O (which had bonds to 1 C and 1 Si) to surface Mo (which had 1 O among its neighbours)": {"ang": [2.47], "bond_index_ICOBI": [0.17]}}, "height_of_its_lowest_O_over_the_outermost_O_ang": 1.22, "its_most_changed_bonds_free_and_adsorbed_ang": {"Si–O": [[1.653, 1.729]], "C–O": [[1.413, 1.444]], "C–H": [[1.09, 1.102], [1.096, 1.088], [1.092, 1.097], [1.096, 1.092]]}, "angles_free_and_adsorbed_deg": {"at its bonded O": [[122.8], [109.0]]}, "largest_move_in_the_slab_but_for_H_ang": {"Mo": 0.14}, "shortest_distance_to_its_periodic_images_ang": 5.75}, "parts_of_the_energy_eV": {"straining_the_slab": 0.12, "straining_the_adsorbate": 0.25, "between_its_periodic_images_without_the_slab": 0.0, "joining_the_two_in_those_shapes": -1.32}, "rVV10's_term_within_the_whole_eV": -0.59, "bader_charges_e": {"net_on_the_adsorbate's_atoms": 0.03, "at_its_closest_bonds_before_and_after": {"adsorbate O (which had bonds to 1 C and 1 Si)": [-1.42, -1.37], "surface Mo (which had 1 O among its neighbours)": [0.37, 0.52]}}, "dipole_of_the_free_adsorbate_debye": 0.98, "work_function_clean_and_covered_eV": [5.17, 4.01], "d_band_centre_of_the_clean_site_from_the_fermi_level_eV": {"Mo": -0.37}, "other_relaxed_structures": [{"binding": "Its O is bonded to 1 Mo of the surface.", "closest_bonds": ["adsorbate O (which had bonds to 1 C and 1 Si) to surface Mo (which had 1 O among its neighbours), 2.58 Å"], "energy_from_the_same_zero_eV": -0.88}, {"binding": "Its O is near enough to the surface's Mo for a long or partial bond.", "closest_bonds": ["adsorbate O (which had bonds to 1 C and 1 Si) to surface Mo (which had 1 O among its neighbours), 2.61 Å"], "energy_from_the_same_zero_eV": -0.88}], "structure": {"about": "In Å, from the slab's nearest atom, with z along the outward normal.", "cell_ang": [[10.891, 0.0, 0.0], [-3.63, 10.268, 0.0], [0.0, 0.0, 29.0]], "adsorbate": ["Si 1.43 3.32 2.59", "C 2.02 1.63 2.13", "H 2.15 1.10 3.08", "H 3.00 1.64 1.64", "H 1.31 1.05 1.55", "C 2.73 4.08 3.69", "H 2.42 5.01 4.18", "H 2.99 3.37 4.48", "H 3.63 4.28 3.11", "C -0.25 3.22 3.36", "H -0.23 2.53 4.21", "H -0.96 2.82 2.62", "H -0.64 4.17 3.72", "C 1.16 5.74 1.71", "O 1.28 4.39 1.23", "H 0.62 5.77 2.67", "H 0.53 6.31 1.00", "H 2.14 6.21 1.80"], "nearest_atoms_of_the_slab": ["O 0.00 0.00 0.00", "Mo 1.31 6.91 -1.21", "O 4.55 2.59 0.02", "O 2.75 7.74 -0.01", "Mo 2.21 4.28 -1.05", "O 3.70 5.19 0.05", "O -0.91 2.56 0.01", "O -1.80 5.15 0.01", "Mo 3.11 1.76 -1.18", "Mo -1.29 6.78 -1.13", "Mo 0.51 1.63 -1.13", "Mo -0.38 4.20 -1.10", "Mo 1.44 -0.93 -1.12", "O 5.43 0.02 0.01", "Mo 4.16 6.78 -1.12", "O -2.72 7.72 0.01", "Mo 0.40 9.45 -1.17"]}}, "as_the_other_functionals_relaxed_it": {"rev-vdW-DF2": {"lattice_longer_by_percent": 0.1, "bond_from_its_O_to_Mo_ang": 2.5}, "vdW-DF2": {"lattice_longer_by_percent": 2.7, "binding": "No atom of it is within bonding distance of the surface, and it has no ordinary hydrogen bond.", "distance_from_its_O_to_Mo_ang": 3.08}}, "orbital_levels_from_the_vacuum_eV": {"about": "An empty level within 1.2 eV of the vacuum is left out.", "r²SCAN+rVV10": {"free_adsorbate": {"highest_filled": -6.44}}}, "runs_below": "They are those on the slab with its adsorbate, and any that ran out of memory. The references' had like inputs, and are left out with their warnings. The first steps were stopped after six on purpose, which the DFT code can call a failure.", "run_times": ["relaxations with a learned potential, and not DFT (90 atoms): 35 s on one shared H100.", "search for poses with the learned potential PET-MAD-S 1.6.0 and D3 (90 atoms): 1,242 s on 16 vCPUs (AMD EPYC).", "r²SCAN+rVV10 first steps from several poses in the DFT code, 4 runs (90 atoms): 1,099 to 2,866 s each on 8 vCPUs (AMD EPYC).", "r²SCAN+rVV10 relaxation, 7 runs (90 atoms): 252 to 2,097 s each on 8 vCPUs (AMD EPYC).", "r²SCAN+rVV10 single point, 4 runs (90 atoms): 236 to 421 s each on 16 vCPUs (AMD EPYC).", "run in the DFT code that needed more memory, 3 runs: 145 to 353 s each on 8 vCPUs (AMD EPYC).", "rev-vdW-DF2 relaxation, 2 runs (90 atoms): 898 to 1,044 s each on 8 vCPUs (AMD EPYC).", "rev-vdW-DF2 single point, 2 runs (90 atoms): 67 to 74 s each on 16 vCPUs (AMD EPYC).", "vdW-DF2 relaxation, 2 runs (90 atoms): 303 to 679 s each on 16 vCPUs (AMD EPYC).", "vdW-DF2 single point, 2 runs (90 atoms): 97 to 118 s each on 16 vCPUs (AMD EPYC)."]}